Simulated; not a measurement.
{"layers_of": "SiCl", "formula": "SiCl", "series": "Only the coverage changes.", "face": "C49-TiSi₂(021)", "about": "Part of a network of reactions for the thermal atomic layer deposition of TiSi2 on itself. The slab was cut from the crystal at rev-vdW-DF2's lattice (a = 3.537, b = 13.585, c = 3.572 Å), and is 8.6 Å thick, with its lowest 56% of atoms held and Si outermost. In rev-vdW-DF2 it had the lowest surface energy, by only 0.1%, of 34 endings of 9 low-index faces that aren't polar, each in its smallest cell, at chemical potentials midway between those of the film's equilibria with its two neighbouring solids. In rev-vdW-DF2's tests of this slab with Cl, CO and an adatom, a finer k-mesh than the energies' moved an energy of adsorption by up to 0.010 eV (0.7%), a wider cell (where the site was the same) by 0.01 eV (0.8%), and more held layers by 0.04 eV (3.3%), where the percentages are of those energies' mean size. By rev-vdW-DF2's static energies this ending would take up more Si even at the film's Si-poor limit, so a lone fragment here binds to a face that would probably be partly covered. The solid TiSi2 of a cycle's reactions is the usual form, against which this one's static energy is -0.015 eV an atom in rev-vdW-DF2. The film is taken to be this form of the crystal, though it may grow in another, or be amorphous.", "method": "Plane-wave PAW DFT in our DFT code. rev-vdW-DF2 made the structures and vibrations, from starts that learned potentials proposed, and r²SCAN+rVV10, optB88-vdW and RPBE are single points on those structures. optB88-vdW is close kin to rev-vdW-DF2, so their agreement shows little. RPBE has no dispersion, so it binds large fragments too weakly, to the slab and to each other. A star marks what is adsorbed. Energies are electronic, with no zero-point energy unless they say so. PET-MAD ran with D3 dispersion. The slab is Ti30Si60, with its lowest 50 atoms held, in a cell of 1.36 nm² by 27.5 Å, with a dipole correction. Its k-mesh is 2×2 shifted for structures and 3×3 for energies, which are extrapolated from a Gaussian smearing of 0.2 eV. Each energy had a search for lower electronic states. rev-vdW-DF2's also tested for a magnet, and the other methods have spin only where it found one. Each layer is the lowest that was found with every copy whole and touching the slab, and with no atom of the slab over about 1.8 Å from its site. It has to repeat with the cell, so an order that doesn't fit is missed. Copies may not come within bonding distance, of about 1.25 single bonds, except by metal, Si or B atoms, or as bare P. Nothing here tests a layer against breaking up, or against a compound of the film.", "known_errors": ["Against 9 binding energies of H, O and small molecules on Ru, Rh and Ir, derived from measurements, the mean absolute error was 0.33 eV (29% of the mean size) in rev-vdW-DF2, 0.49 (43%) in r²SCAN+rVV10, 0.33 (29%) in optB88-vdW and 0.29 (25%) in RPBE. In rev-vdW-DF2, all of them were too strong. RPBE's error is mostly that of NH₃ and two alkanes, which it binds too weakly or not at all. In rev-vdW-DF2, 7 differences between them of over 0.2 eV (0.61 on average) were 25% off, and 100% had the right sign. So rev-vdW-DF2 missed our pass mark (0.2 eV and 25%, with differences under 50% off and 85% right in sign). Trends between faces are barely tested. No measured case had a halogen, a precursor or a large ligand, or was on Mo or a compound.", "Against the 7 densest layers seen in vacuum on Ru and Rh, the mean absolute error was 0.10 of a layer (17% of the mean size) in rev-vdW-DF2, 0.14 (23%) in r²SCAN+rVV10, 0.10 (17%) in optB88-vdW and 0.08 (14%) in RPBE. Ours end where one more molecule binds by under 30 kT, partly at assumed temperatures, and Cl's and Br's were 56% and 31% too dense in rev-vdW-DF2, though slow sticking may limit the measured ones. Against 2 measured falls of binding with coverage on Ru, the mean absolute error was 0.18 eV (41% of the mean size) in rev-vdW-DF2, 0.15 (34%) in r²SCAN+rVV10, 0.18 (40%) in optB88-vdW and 0.07 (16%) in RPBE. So rev-vdW-DF2 met our pass mark (20% in the layers, and 0.2 eV and 50% in the falls). No measured case was of a large ligand, or on Mo or a compound.", "For 42 random fragments and faces, a search twice as long from another seed differed by 0.010 eV a copy on average over 216 counts (4% of their mean change with coverage), and 0.24 at worst, where no atom of the slab had moved by over 0.8 Å. Where one had, it was 0.037 eV a copy on average over 69 counts (11% of their mean change with coverage), and 0.23 at worst.", "In 54 random cases with no spin in the narrower cells, VASP's r²SCAN+rVV10 gave the changes in a copy's mean energy with coverage within 0.011 eV of this program's on average (2.4% of their mean size), and 0.05 eV at worst."], "search": "At each count the learned potential PET-MAD began 64 to 112 relaxations, of ordered and random arrangements and of changes to the lowest. Another learned potential also ranked the lowest, with short anneals. DFT relaxed up to 4 of each count, and a lower one may exist.", "reaction": "SiH4(g) + HCl(g) → SiCl* + 2.5 H2(g)", "how_to_read": "A further copy's energy is the mean for those added since the row before. Structures have z from the clean slab's highest atom. Only the last listed copy vibrates, with everything else still, and it needn't be a typical one.", "clean_face_in_rev-vdW-DF2": {"sides_Å": [[11.71, 0.0], [-1.65, 11.59]], "repeats_of_its_smallest_cell": 5, "work_function_eV": 4.95, "highest_atoms_Å": "Si 8.72 1.95 -2.32; Si 6.04 4.27 -2.32; Si 9.74 11.22 -2.32; Si 0.70 8.90 -2.32; Si 3.37 6.58 -2.32; Si 4.95 11.10 -1.83; Si 3.93 1.83 -1.83; Si 7.62 8.78 -1.83; Si 10.29 6.46 -1.83; Si 1.26 4.14 -1.83; Ti 3.24 9.13 -1.30; Ti 0.57 11.44 -1.30; Ti 5.91 6.81 -1.30; Ti 8.58 4.49 -1.31; Ti 11.25 2.17 -1.31; Ti 6.46 2.05 -1.03; Ti 3.79 4.37 -1.03; Ti 7.48 11.32 -1.03; Ti 10.16 9.00 -1.03; Ti 1.12 6.68 -1.03; Si 4.80 0.13 -0.28; Si 2.12 2.45 -0.28; Si 5.81 9.41 -0.28; Si 8.49 7.08 -0.28; Si -0.55 4.76 -0.28; Si 0.87 9.10 0.00; Si 9.91 11.42 0.00; Si 3.55 6.78 0.00; Si 6.22 4.46 0.00; Si 8.89 2.14 0.00"}, "layers": [{"copies": 1, "per_nm²": 0.7, "each_further_copy_eV": {"rev-vdW-DF2": -1.55, "r²SCAN+rVV10": -1.58, "optB88-vdW": -1.42, "RPBE": -1.09, "range": "0.49 eV, 35% of their mean size (0.16 eV without RPBE)", "signs": "agree"}, "in_rev-vdW-DF2": {"copies_by_their_bonds": {"Si to 4 Si and 2 Ti": 1}, "bonds_to_the_slab_Å": {"Si–Si": "2.51 to 2.78", "Si–Ti": "2.68"}, "mean_bader_charge_e": -0.27, "work_function_eV": 5.01, "largest_move_of_a_slab_atom_Å": 0.19, "the_last_copy's_wavenumbers_cm-1": "65 68 147 165 244 504", "structure_Å": "Si 8.15 9.39 0.65; Cl 8.25 9.50 2.73"}}, {"copies": 5, "per_nm²": 3.7, "each_further_copy_eV": {"rev-vdW-DF2": -1.32, "r²SCAN+rVV10": -1.33, "optB88-vdW": -1.24, "RPBE": -0.81, "range": "0.52 eV, 44% of their mean size (0.09 eV without RPBE)", "signs": "agree"}, "mean_of_all_copies_eV": {"rev-vdW-DF2": -1.37, "r²SCAN+rVV10": -1.38, "optB88-vdW": -1.27, "RPBE": -0.86}, "in_rev-vdW-DF2": {"copies_by_their_bonds": {"Si to 2 Si and 2 Ti": 2, "Si to 3 Si and 2 Ti": 2, "Si to 4 Si and 2 Ti": 1}, "bonds_to_the_slab_Å": {"Si–Si": "2.28 to 2.81", "Si–Ti": "2.59 to 3.15"}, "to_the_nearest_other_copy_Å": "3.66 to 5.68", "mean_bader_charge_e": -0.25, "work_function_eV": 5.2, "largest_move_of_a_slab_atom_Å": 0.24, "the_last_copy_is_bonded": "Si to 3 Si and 2 Ti", "the_last_copy's_wavenumbers_cm-1": "68 81 162 188 234 518", "structure_Å": "Si 5.11 7.84 0.97; Cl 5.29 8.01 3.02; Si 0.68 1.53 0.97; Cl 0.81 1.73 3.02; Si 4.66 2.76 0.69; Cl 4.56 2.72 2.76; Si -0.88 7.09 0.65; Cl -0.80 7.18 2.73; Si 7.42 0.36 0.69; Cl 7.39 0.26 2.76"}}, {"copies": 7, "per_nm²": 5.2, "mean_of_all_copies_eV": {"rev-vdW-DF2": -1.36, "r²SCAN+rVV10": -1.35, "optB88-vdW": -1.3, "RPBE": -0.8}, "in_rev-vdW-DF2": {"copies_by_their_bonds": {"Si to 2 Si and 1 Ti": 3, "Si to 2 Si and 2 Ti": 2, "Si to 4 Si and 2 Ti": 1, "Si to 1 Si and 2 Ti": 1}, "bonds_to_the_slab_Å": {"Si–Si": "2.27 to 2.88", "Si–Ti": "2.53 to 3.14"}, "to_the_nearest_other_copy_Å": "2.35 to 3.87", "contacts_of_bonding_length_between_copies": {"Si–Si": 2}, "mean_bader_charge_e": -0.21, "work_function_eV": 5.38, "largest_move_of_a_slab_atom_Å": 1.57, "the_last_copy_is_bonded": "Si to 1 Si and 2 Ti", "the_last_copy's_wavenumbers_cm-1": "83 92 179 246 271 525", "structure_Å": "Si 9.71 3.87 0.97; Cl 9.82 3.96 3.03; Si 9.12 8.76 1.22; Cl 9.93 8.02 2.98; Si 4.71 2.53 0.68; Cl 4.81 2.48 2.75; Si 7.24 10.18 1.22; Cl 6.43 10.93 2.97; Si 2.77 7.96 0.86; Cl 2.52 8.51 2.87; Si 1.31 0.64 0.92; Cl 1.57 0.92 2.95; Si 2.45 5.52 0.82; Cl 1.88 4.80 2.68"}}, {"copies": 10, "per_nm²": 7.4, "mean_of_all_copies_eV": {"rev-vdW-DF2": -1.31, "r²SCAN+rVV10": -1.3, "optB88-vdW": -1.25, "RPBE": -0.69}, "in_rev-vdW-DF2": {"copies_by_their_bonds": {"Si to 2 Si and 1 Ti": 5, "Si to 1 Si and 1 Ti": 2, "Si to 2 Si and 2 Ti": 2, "Si to 1 Si": 1}, "bonds_to_the_slab_Å": {"Si–Si": "2.31 to 2.82", "Si–Ti": "2.48 to 3.17"}, "to_the_nearest_other_copy_Å": "2.32 to 3.62", "contacts_of_bonding_length_between_copies": {"Si–Si": 6}, "mean_bader_charge_e": -0.14, "work_function_eV": 5.45, "largest_move_of_a_slab_atom_Å": 0.34, "the_last_copy_is_bonded": "Si to 2 Si and 2 Ti", "the_last_copy's_wavenumbers_cm-1": "49 97 162 181 316 547", "structure_Å": "Si 3.49 3.29 1.35; Cl 2.50 3.49 3.15; Si 10.62 3.00 1.29; Cl 11.13 2.08 3.08; Si 0.11 6.95 1.07; Cl 0.98 6.80 2.96; Si 5.82 -1.44 1.13; Cl 5.19 -2.11 2.98; Si 5.45 2.07 1.19; Cl 6.07 1.47 3.08; Si 4.75 5.44 1.16; Cl 4.90 6.12 3.12; Si 9.54 7.09 1.57; Cl 9.08 8.04 3.33; Si 8.05 -0.59 1.16; Cl 8.83 -0.82 3.07; Si 9.03 4.76 1.36; Cl 7.88 4.37 3.10; Si 13.35 -0.76 1.04; Cl 13.51 -0.65 3.09"}}, {"copies": 11, "per_nm²": 8.1, "mean_of_all_copies_eV": {"rev-vdW-DF2": -1.24, "r²SCAN+rVV10": -1.22, "optB88-vdW": -1.18, "RPBE": -0.57}, "in_rev-vdW-DF2": {"copies_by_their_bonds": {"Si to 1 Si and 2 Ti": 4, "Si to 1 Si and 1 Ti": 3, "Si to 2 Si and 1 Ti": 2, "Si to 2 Si": 1, "Si to 2 Si and 2 Ti": 1}, "bonds_to_the_slab_Å": {"Si–Si": "2.25 to 2.44", "Si–Ti": "2.53 to 3.14"}, "to_the_nearest_other_copy_Å": "2.35 to 3.37", "contacts_of_bonding_length_between_copies": {"Si–Si": 6}, "mean_bader_charge_e": -0.13, "work_function_eV": 5.44, "largest_move_of_a_slab_atom_Å": 1.07, "the_last_copy_is_bonded": "Si to 1 Si and 1 Ti", "the_last_copy's_wavenumbers_cm-1": "102 106 139 233 349 467", "structure_Å": "Si 4.71 3.26 1.14; Cl 5.15 4.03 3.06; Si 9.97 4.00 1.60; Cl 10.78 3.58 3.47; Si 2.56 8.03 0.90; Cl 2.59 8.40 2.94; Si -0.48 7.54 0.75; Cl -0.68 7.15 2.77; Si 7.74 0.80 1.28; Cl 8.29 1.48 3.19; Si 6.63 10.05 1.44; Cl 5.98 9.56 3.34; Si 8.16 5.55 1.47; Cl 7.53 6.51 3.20; Si 2.40 5.48 0.78; Cl 1.97 4.93 2.71; Si 1.57 0.95 1.04; Cl 1.72 1.19 3.07; Si 5.37 1.02 1.44; Cl 4.97 0.35 3.35; Si 8.93 9.63 1.18; Cl 9.63 10.15 3.10"}}, {"copies": 12, "per_nm²": 8.8, "mean_of_all_copies_eV": {"rev-vdW-DF2": -1.15, "r²SCAN+rVV10": -1.12, "optB88-vdW": -1.06, "RPBE": -0.45}, "in_rev-vdW-DF2": {"copies_by_their_bonds": {"Si to 2 Si and 1 Ti": 3, "Si to 3 Si and 1 Ti": 2, "Si to 1 Si and 2 Ti": 2, "Si to 2 Si and 2 Ti": 2, "Si to 4 Si and 2 Ti": 1, "Si to 1 Si and 1 Ti": 1, "Si to 1 Si": 1}, "bonds_to_the_slab_Å": {"Si–Si": "2.31 to 2.90", "Si–Ti": "2.52 to 3.04"}, "to_the_nearest_other_copy_Å": "2.31 to 3.31", "contacts_of_bonding_length_between_copies": {"Si–Si": 6}, "mean_bader_charge_e": -0.16, "work_function_eV": 5.41, "largest_move_of_a_slab_atom_Å": 0.31, "the_last_copy_is_bonded": "Si to 2 Si and 2 Ti", "the_last_copy's_wavenumbers_cm-1": "91 130 167 210 221 530", "structure_Å": "Si 3.38 9.77 1.03; Cl 3.38 9.02 2.96; Si 7.27 0.19 0.70; Cl 7.23 0.24 2.78; Si 2.65 5.27 1.13; Cl 3.37 5.56 3.07; Si -0.63 7.88 1.14; Cl -0.35 8.56 3.10; Si 8.23 9.86 0.91; Cl 8.54 10.30 2.94; Si 0.30 5.69 1.46; Cl 0.05 5.26 3.47; Si 6.73 7.90 1.09; Cl 6.15 7.59 3.05; Si 9.45 2.69 2.30; Cl 9.21 2.46 4.34; Si 8.65 4.59 1.25; Cl 8.80 6.12 2.70; Si 1.42 11.25 1.22; Cl 1.06 11.52 3.23; Si -0.33 2.05 1.21; Cl 1.38 2.57 2.36; Si 4.88 2.82 0.79; Cl 4.84 2.60 2.84"}}, {"copies": 15, "per_nm²": 11.1, "each_further_copy_eV": {"rev-vdW-DF2": -0.24, "r²SCAN+rVV10": -0.03, "optB88-vdW": -0.27, "RPBE": 0.62, "range": "0.89 eV, 307% of their mean size (0.24 eV without RPBE)", "signs": "differ, but only by RPBE's"}, "mean_of_all_copies_eV": {"rev-vdW-DF2": -0.97, "r²SCAN+rVV10": -0.9, "optB88-vdW": -0.9, "RPBE": -0.24}, "in_rev-vdW-DF2": {"copies_by_their_bonds": {"Si to 2 Si and 2 Ti": 5, "Si to 1 Si": 5, "no bond to the slab": 5}, "bonds_to_the_slab_Å": {"Si–Si": "2.39 to 2.81", "Si–Ti": "2.65 to 2.93"}, "to_the_nearest_other_copy_Å": "2.36 to 2.41", "contacts_of_bonding_length_between_copies": {"Si–Si": 15}, "mean_bader_charge_e": -0.06, "work_function_eV": 5.74, "largest_move_of_a_slab_atom_Å": 0.16, "the_last_copy_is_bonded": "no bond to the slab", "the_last_copy's_wavenumbers_cm-1": "107 122 138 325 356 458", "structure_Å": "Si 2.03 4.65 0.91; Cl 3.48 4.57 2.49; Si 7.37 0.02 0.90; Cl 8.82 -0.07 2.49; Si 7.01 5.69 2.04; Cl 6.38 5.12 3.93; Si 9.68 3.37 2.03; Cl 9.05 2.80 3.93; Si 1.66 10.32 2.03; Cl 1.04 9.75 3.93; Si 0.33 3.39 2.06; Cl 0.66 3.89 4.07; Si 0.64 1.05 2.03; Cl 0.01 0.48 3.93; Si 9.37 5.71 2.06; Cl 9.70 6.21 4.07; Si 4.33 8.01 2.03; Cl 3.71 7.43 3.93; Si 6.70 8.02 2.06; Cl 7.03 8.53 4.07; Si -0.64 6.97 0.90; Cl 0.81 6.89 2.49; Si 8.40 9.29 0.91; Cl 9.85 9.20 2.49; Si 4.70 2.34 0.90; Cl 6.15 2.25 2.49; Si 3.00 1.07 2.06; Cl 3.34 1.57 4.07; Si 4.03 10.34 2.07; Cl 4.36 10.84 4.07"}}], "denser_layers": "With 16 copies PET-MAD's relaxations left no such layer: a copy broke up (32 starts). DFT didn't try that count. So the last row is where the search ended, and a real layer may saturate before or after it.", "whether_the_methods_agree_on_further_copies": {"margin_eV": 0.05, "on_each_member's_sign": {"agree": 2, "disagree": 1}, "on_each_pair's_order": {"agree": 3, "disagree": 0}}, "doubts": ["Some of these results are doubtful; see the notes after them."], "notes_on_the_results": {"doubts": ["With 7, 11 in the cell, atoms of the slab move by up to 1.6 Å, which the listed structures don't show. So those energies include a lifting of atoms or a rebuilding of the face, which wasn't searched for itself. They can lie several eV a cell above the lowest, so no further copy's energy is listed between such a row and the next."]}, "run_times": ["a search for a fragment's layers with the learned potential PET-MAD (130 atoms): 3,864 s on 16 vCPUs (AMD EPYC).", "anneals by molecular dynamics, and relaxations with a learned potential, and not DFT, 7 runs (92 to 120 atoms): 99 to 242 s each on one shared H100.", "relaxations with a learned potential, and not DFT, 7 runs (92 to 120 atoms): 1 to 2 s each on one shared H100.", "rev-vdW-DF2 relaxation of a slab in our DFT code, 28 runs (90 to 120 atoms): 42 to 479 s each on 16 vCPUs (AMD EPYC, Intel Xeon).", "rev-vdW-DF2 single point on a slab in our DFT code, with a search for lower electronic states, 9 runs (90 to 120 atoms): 22 to 629 s each on 16 vCPUs (AMD EPYC, Intel Xeon).", "r²SCAN+rVV10 single point on a slab in our DFT code, with a search for lower electronic states, 8 runs (90 to 120 atoms): 124 to 655 s each on 16 vCPUs (AMD EPYC, Intel Xeon).", "optB88-vdW single point on a slab in our DFT code, with a search for lower electronic states, 8 runs (90 to 120 atoms): 43 to 147 s each on 16 vCPUs (AMD EPYC, Intel Xeon).", "RPBE single point on a slab in our DFT code, with a search for lower electronic states, 8 runs (90 to 120 atoms): 36 to 82 s each on 16 vCPUs (AMD EPYC, Intel Xeon).", "rev-vdW-DF2 force constants of an adsorbate by finite differences in our DFT code, 7 runs (92 to 120 atoms): 156 to 627 s each on 16 vCPUs (AMD EPYC, Intel Xeon)."]}